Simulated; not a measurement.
{"formula": "Ga2GeO5", "space_group": "Pnnm", "property": "large polarons", "method": {"name": "r²SCAN, by Fröhlich's model and Feynman's solution of it, from the band masses, the Born charges and the vibrations at Γ", "program": "dft", "known_error": "In our tests on six simple semiconductors and halides, the electrons' coupling lay within 20% of the value that follows from measurements in five (listed by Devreese, arXiv:cond-mat/0004497) and was half of it in CuCl (whose measured phonon we took from memory), and holes, edges of d or f bands and compounds of Pb, Bi or Po weren't tested."}, "notes": ["Masses are in electron masses, at the polar phonons' energy from each band edge, and α is the Fröhlich coupling. The model leaves out short-range forces, which can trap a carrier whatever its α.", "Here k is in the reciprocal vectors of the cell that is given.", "The remaining notes are on the crystal's structure and ground state.", "The gap in r²SCAN is typically 20 to 30% too narrow, by our tests."], "caution": "Some of these results are doubtful; see the notes after them.", "structure": {"cell": {"a": 8.12, "b": 8.286, "c": 5.842}, "sites": [["Ga", "4e", 0, 0, 0.2437], ["Ga", "4g", 0.1304, 0.3601, 0], ["Ge", "4g", 0.2464, 0.7511, 0], ["O", "4g", 0.0741, 0.1367, 0], ["O", "4g", 0.1003, 0.5983, 0], ["O", "4g", 0.4309, 0.638, 0], ["O", "8h", 0.2289, 0.8732, 0.2439]], "relaxed_in": "r²SCAN", "starting_structure": "a calculated one from the Materials Cloud three-dimensional crystals database, as copied in the data set Massive Atomic Diversity"}, "values": {"electron_frohlich_coupling": 1.51, "electron_polaron_binding_meV": 109, "electron_polaron_mass_m_e": 0.43, "hole_frohlich_coupling": 5.9, "hole_polaron_binding_meV": null, "hole_polaron_mass_m_e": null, "mean_longitudinal_polar_phonon_meV": 71}, "ground_state": {"method": "r²SCAN", "program": "dft", "energy_above_hull_meV_per_atom": 14, "magnetic_order": "none"}, "notes_on_the_results": {"notes": ["ε∞ is 3.28 and ε₀ is 8.72, and 1/ε∞ − 1/ε₀, as a mean over directions, is 0.189. The longitudinal polar modes that screen most lie between 41 and 106 meV.", "Electrons, at Γ: the conductivity mass is 0.32, and α uses ⟨√m⟩² = 0.32. Summed over the polar modes, α is 1.51, and with a mean phonon of 71 meV the length √(ħ/2mω) is 13.0 Å. The polaron is bound by 109 meV, and its mass is 0.43.", "Holes, at Γ: the conductivity mass is 5.4, and α uses ⟨√m⟩² = 5.0. Summed over the polar modes, α is 5.90, and with a mean phonon of 71 meV the length √(ħ/2mω) is 3.3 Å. The polaron is bound by 469 meV, and its mass is 51. With the band's anisotropy, the coupling adds to the polaron's mass, to first order, as α = 7.23 would in a round band. By direction and band, the masses run from about 2.1 to 13 or more, so one mass stands for them only roughly. The polaron's binding and mass count as no value, since so strongly coupled a carrier may well trap itself and hop, which a large polaron's model doesn't describe. Many carriers would lie further from the edge than the band was followed, so the conductivity mass and the polaron's mass are rough. Another valley at a point near k = (0.5, 0.5, 0), 0.09 eV further from the gap, is left out.", "Each band within 0.12 eV of an edge is calculated out to 0.4 Å⁻¹ from it, and interpolated smoothly between the calculated directions. The conductivity mass is from the carriers' mean squared speed in those bands, by Boltzmann's weights. Their kT is set to two fifths of the phonons' energy, so that a parabolic band's current would be carried at that energy.", "For the coupling and the range of masses, a band is taken as a parabola in each direction, which understates α and the polaron's mass where it flattens further out. Where it doesn't reach the phonons' energy, the parabola is fitted where it comes nearest to that, and is rough. In the coupling, a split-off band counts by its Boltzmann factor at 300 K, or is left out if it's over 0.04 eV away and flat in some direction. A polaron's mass is the conductivity mass times the factor that Feynman's whole solution gives for the ellipsoid that best fits its band.", "The lowest vibration at Γ, at 24 cm⁻¹, is too near zero to tell whether the crystal would distort."]}, "run_times": {"this_property": ["r²SCAN DFPT Γ-point phonons, permittivity and Born charges with their ground state (32 atoms, 24 k-points, 96-point k-mesh for the field's response in a reduced basis): 6.8 min on 16 vCPUs (AMD EPYC).", "r²SCAN single point with band energies (32 atoms, 24 k-points, bands at 56 k-points): 10 s on 16 vCPUs (AMD EPYC).", "r²SCAN single point with band energies, 24 runs (32 atoms, 24 k-points): from 20 s to 96 s (both of those: bands at 7 k-points) on 4 vCPUs (Intel Xeon), summing to 17 min.", "Together these used 3.0 vCPU-hours."]}}